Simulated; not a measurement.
{"formula": "CsAm2Cl8", "space_group": "C2/m", "property": "relaxed structure and formation energy", "method": {"name": "r²SCAN+rVV10", "program": "dft", "known_error": "On compounds of Pa to Cm in our tests, with or without rVV10, it missed over 50 measured formation enthalpies by 0.07 to 0.08 eV per atom and 147 volumes by 2.2% on average."}, "notes": ["DFT took every step of the relaxation. No distortion of lower symmetry was looked for, except any that an order of spins or orbitals brings, so the crystal may be unstable against one.", "The values with spin–orbit coupling rest on a further run, with no atom moved and the spins started along c. All the others leave it out. With Pa to Cm we haven't tested the coupling's effect on the formation energy against measurement, and it can differ much between functionals and between programs.", "The hull is built from a list of measured and predicted phases of these elements, in the same method. Most of those were relaxed by a learned potential and then loosely by DFT, which in a few left the potential's cell as it was.", "In our tests the cohesive energies of Th to Cm missed by up to 1 eV per atom.", "The density takes Am's mass number as 243.", "The states at the Fermi level are averaged over about 0.1 eV.", "A label such as Cl1 counts that element's sites, in the structure's order.", "The formation energy is relative to bcc Cs, double hcp Am (antiferromagnetic in r²SCAN+rVV10, unlike the real metal) and Cl₂ molecules.", "Our list of phases has no other structure of this formula, so none was compared.", "Nearly all the compounds of Am from which the hull is built are copies of like elements' compounds, so a missing competing phase is likelier than usual.", "A partly filled 5f shell has several states in r²SCAN, and a calculation can end in one that is up to 0.1 eV per atom above the lowest, with another gap and another ranking of the magnetic orders. In our tests against measurement, r²SCAN bound trivalent americium too weakly, by about 0.8 eV for each Am atom, and tetravalent by 0.4. So it can make americium divalent where it really isn't.", "The moments on americium are the spins alone, without the orbital moment, which opposes the spin and is usually as large or larger. The real moments on americium, and their order, may be quite different, or they may vanish.", "Americium has no stable isotope, so this crystal is radioactive.", "r²SCAN+rVV10 can give a metal moments that are too large, or that the real one lacks, and can choose the wrong order."], "caution": "Some of these results are doubtful; see the notes after them.", "values": {"formation_energy_eV_per_atom": -2.213, "energy_above_hull_meV_per_atom": 16, "cohesive_energy_eV_per_atom": 3.71, "band_gap_eV": 0.0, "states_at_fermi_level_per_eV_per_atom": 0.63, "unenhanced_sommerfeld_coefficient_mJ_per_K2_per_mol_of_atoms": 1.47, "density_g_per_cm3": 5.15, "volume_Å3_per_atom": 26.47, "magnetic_order": "ferromagnetic", "kind_of_order_is_decided_in_this_method": true, "net_moment_μB_per_formula_unit": 11.0, "formation_energy_with_spin_orbit_eV_per_atom": -2.252, "band_gap_with_spin_orbit_eV": 0.0, "states_at_fermi_level_with_spin_orbit_per_eV_per_atom": 0.83, "dimensions_of_bonding": 3, "is_polar": false, "nearest_neighbours_Å": {"Am–Cl": 2.75, "Cs–Cl": 3.45}, "neighbours": {"Cs": "12 Cl at 3.45 to 3.69 Å [CsCl₁₂ cuboctahedron]", "Am": "8 Cl at 2.75 to 2.87 Å", "Cl1": "2 Am at 2.79 Å (150° apart) and 1 Cs at 3.45 Å", "Cl2": "2 Am at 2.78 Å (111° apart) and 1 Cs at 3.46 Å", "Cl3": "2 Am at 2.75 and 2.87 Å (111° apart) and 2 Cs at 3.53 and 3.69 Å"}, "lowest_mixture_of_other_formulas": [{"formula": "CsAm2Cl7", "space_group": "Pnma", "share_of_atoms": 0.909, "formation_energy_eV_per_atom": -2.43, "structure_is_by_analogy": true}, {"formula": "Cl2", "space_group": "Cmce", "share_of_atoms": 0.091, "formation_energy_eV_per_atom": -0.207, "structure_is_from": "the Materials Project"}], "energy_above_that_mixture_meV_per_atom": 16}, "structure": {"cell": {"a": 8.479, "b": 12.936, "c": 5.379, "beta": 99.24}, "sites": [["Cs", "2a", 0, 0, 0], ["Am", "4h", 0, 0.323, 0.5], ["Cl", "4g", 0, 0.2666, 0], ["Cl", "4i", 0.4063, 0, 0.2226], ["Cl", "8j", 0.1912, 0.1391, 0.5689]], "relaxed_in": "r²SCAN+rVV10", "before_relaxation": {"source": "a guess, made by putting other elements into another crystal's structure, with its cell estimated from like compounds, by learned potentials and a fit to DFT's volumes", "space_group": "C2/m", "cell": {"a": 8.535, "b": 12.979, "c": 5.457, "beta": 98.21}, "sites": [["Cs", "2a", 0, 0, 0], ["Am", "4h", 0, 0.3221, 0.5], ["Cl", "4g", 0, 0.2691, 0], ["Cl", "4i", 0.4101, 0, 0.2309], ["Cl", "8j", 0.189, 0.1399, 0.5631]]}}, "notes_on_the_results": {"notes": ["Through its 8 Cl, Am shares edges with 3 Am, and corners with 2 Am. That count leaves out Cs.", "The relaxed crystal is itself among the listed phases, one built by analogy with a form of CsCe₂Cl₈.", "r²SCAN puts the filled 5f levels of americium too high and the empty ones too low, which can close a gap, and then makes its magnetic order unreliable. Such salts are usually insulators, so the real crystal may well have a gap.", "Spin–orbit coupling's change in the states at the Fermi level is so large that it may come from a sharp peak in the density of states, and is then unreliable."]}, "run_times": {"relaxation_and_ground_state": ["r²SCAN+rVV10 single point (11 atoms, 36 k-points, spin-polarised): 68 s on 4 vCPUs (Intel Xeon).", "r²SCAN+rVV10 single point, 16 runs (spin-polarised): from 13 s (11 atoms, 96 k-points, light settings) to 4.6 min (22 atoms, 162 k-points) on 16 vCPUs (Intel Xeon), summing to 16 min.", "r²SCAN+rVV10 relaxation (11 atoms, 144 k-points, spin-polarised, 5 steps): 2.2 min on 16 vCPUs (Intel Xeon).", "r²SCAN+rVV10 single point with band energies, 2 runs (11 atoms, 324 k-points, spin-polarised): 71 s (bands at 45 k-points) and 78 s (bands at 222 k-points) on 16 vCPUs (Intel Xeon).", "r²SCAN+rVV10 single point with density of states (11 atoms, 80 k-points, 640-point k-mesh for the density of states, spin-polarised): 35 s on 16 vCPUs (Intel Xeon).", "r²SCAN+rVV10+SOC single point with density of states (11 atoms, 80 k-points, 640-point k-mesh for the density of states): 5.8 min on 16 vCPUs (Intel Xeon).", "Together these used 7.3 vCPU-hours."]}}